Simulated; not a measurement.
{"formula": "La12Ni6In", "space_group": "Im-3", "property": "relaxed structure and formation energy", "method": {"name": "r²SCAN", "program": "dft", "known_error": "On alloys and other crystals with few anions or none in our tests, it missed measured formation enthalpies by 0.05 eV per atom and volumes by 1.5% on average. Its competing phases and elements may have used any of our builds. Put on one zero, their energies agreed within 0.13 meV per atom in nine of ten, but about one magnetic run in fifty ended in another state."}, "notes": ["A learned potential took the relaxation's first steps, and DFT finished it. No distortion of lower symmetry was looked for, except any that an order of spins or orbitals brings, so the crystal may be unstable against one.", "The hull is built from a list of measured and predicted phases of these elements, in the same method. Most of those were relaxed by a learned potential and then loosely by DFT, which in a few left the potential's cell as it was.", "In our tests the cohesive energies of 22 transition metals missed by 0.4 eV per atom on average, and a compound carries its elements' errors in proportion.", "The states at the Fermi level are averaged over about 0.1 eV.", "The formation energy is relative to double hcp La, ferromagnetic fcc Ni and tetragonal In.", "Our list of phases has no other structure of this formula, so none was compared."], "values": {"formation_energy_eV_per_atom": -0.294, "energy_above_hull_meV_per_atom": 0, "cohesive_energy_eV_per_atom": 4.37, "band_gap_eV": 0.0, "states_at_fermi_level_per_eV_per_atom": 0.98, "unenhanced_sommerfeld_coefficient_mJ_per_K2_per_mol_of_atoms": 2.31, "density_g_per_cm3": 6.63, "volume_Å3_per_atom": 28.14, "magnetic_order": "none", "dimensions_of_bonding": 3, "is_polar": false, "nearest_neighbours_Å": {"Ni–Ni": 2.56, "La–Ni": 2.76, "La–In": 3.69}, "neighbours": {"La": "3 Ni (1 at 2.76 and 2 at 2.97 Å), 1 In at 3.69 Å and 10 La at 3.72 to 3.92 Å [1 more Ni at 3.77 Å]", "Ni": "1 Ni at 2.56 Å and 6 La (2 at 2.76 and 4 at 2.97 Å)", "In": "12 La at 3.69 Å [icosahedron]"}, "lowest_mixture_of_other_formulas": [{"formula": "La12Ni5In", "space_group": "Immm", "share_of_atoms": 0.744, "formation_energy_eV_per_atom": -0.275, "structure_is_from": "Alexandria"}, {"formula": "LaNi", "space_group": "Cmcm", "share_of_atoms": 0.21, "formation_energy_eV_per_atom": -0.264, "structure_is_from": "the Materials Project"}, {"formula": "La8NiIn3", "space_group": "P6_3mc", "share_of_atoms": 0.045, "formation_energy_eV_per_atom": -0.447, "structure_is_by_analogy": true}], "energy_above_that_mixture_meV_per_atom": -13}, "structure": {"cell": {"a": 10.226}, "sites": [["La", "24g", 0, 0.182, 0.3116], ["Ni", "12e", 0.1251, 0, 0.5], ["In", "2a", 0, 0, 0]], "relaxed_in": "r²SCAN", "before_relaxation": {"source": "a calculated one from the Alexandria database", "space_group": "Im-3", "cell": {"a": 10.246}, "sites": [["La", "24g", 0, 0.1817, 0.3106], ["Ni", "12e", 0.125, 0, 0.5], ["In", "2a", 0, 0, 0]]}}, "notes_on_the_results": {"notes": ["The relaxed crystal is itself among the listed phases, one built by analogy with a form of Nd₁₂Ni₆In.", "No lower state came from starting with parallel or opposed spins."]}, "run_times": {"relaxation_and_ground_state": ["The learned potential PET-OMat, first guess at the structure, which DFT may not use (19 atoms): 13 s on 4 vCPUs (AMD EPYC).", "r²SCAN single point, 6 runs (19 atoms): from 15 s (4×4×4 k-mesh, light settings) to 36 s (4×4×4 k-mesh, spin-polarised, light settings) on 4 vCPUs (AMD EPYC), summing to 3.0 min.", "r²SCAN single point, 11 runs: from 13 s (19 atoms, 6×6×6 k-mesh) to 31 s (19 atoms, 4×4×4 k-mesh, spin-polarised, light settings) on 16 vCPUs, summing to 4.0 min.", "r²SCAN relaxation (19 atoms, 5×5×5 k-mesh, 4 steps): 13 s on 16 vCPUs (AMD EPYC).", "r²SCAN single point with band energies (19 atoms, 5×5×5 k-mesh, bands at 35 k-points): 20 s on 16 vCPUs (AMD EPYC).", "Together these used 85 vCPU-minutes."]}}